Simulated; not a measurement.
{"formula": "Cs2WBr4F2", "space_group": "C2/m", "property": "refractive index and optical absorption", "method": {"name": "r²SCAN+U+rVV10 by independent particles, moved to HSE06's gap, without excitons, local fields, phonons or spin–orbit coupling", "program": "dft", "known_error": "We have no test on magnets, and in our tests on 54 other crystals with direct gaps over 1.2 eV, it missed the refractive index measured below the gap by 3% on average."}, "notes": ["In a magnet one shift for all transitions is crude, and those within an ion's own shell, which colour many such crystals, are missing. If p, d or f levels of W form a band edge, spin–orbit coupling mixes them, which can brighten a weak or forbidden transition, though not one that parity forbids, and can shrink the spread between polarisations.", "Spin–orbit coupling, which is left out, may change the gap and this spectrum.", "The onsets share the error of HSE06's gap. In our one test on a magnet of a 4d or 5d metal HSE06's gap was about 2 eV wider than the measured one, and in 44 magnetic insulators of 3d metals it missed by 0.7 eV on average.", "The remaining notes are on the crystal's structure and ground state.", "The magnetic orders were compared without spin–orbit coupling, which is strong on W, and can change which is lowest.", "r²SCAN+U+rVV10 can choose the wrong magnetic order, or give one to a crystal that really has none."], "caution": "Some of these results are doubtful; see the notes after them.", "structure": {"cell": {"a": 12.128, "b": 7.496, "c": 6.056, "beta": 103.25}, "sites": [["Cs", "4i", 0.3286, 0, 0.6623], ["W", "2a", 0, 0, 0], ["Br", "8j", 0.0948, 0.2434, 0.8083], ["F", "4i", 0.1307, 0, 0.2544]], "relaxed_in": "r²SCAN+U+rVV10 (U = 3 eV on W)", "starting_structure": "a calculated one from the Alexandria database"}, "values": {"refractive_index_at_long_wavelengths": 1.88, "electronic_permittivity": 3.55, "refractive_index_at_589_nm": 1.94, "refractive_index_at_589_nm_by_polarisation": {"at 51° from a": 1.79, "at 38° from c": 2.0, "at 9° from b": 2.04}, "birefringence_at_long_wavelengths": 0.194, "birefringence_at_589_nm": 0.247, "abbe_number": null, "onset_of_direct_absorption_at_1_per_μm_eV": 2.82, "onset_above_band_gap_eV": 1.08, "onset_of_direct_absorption_at_10_per_μm_eV": 4.18, "direct_absorption_at_589_nm_per_μm": 0, "efficiency_of_an_ideal_solar_cell_0.5_μm_thick_by_direct_absorption_percent": 5.1}, "ground_state": {"method": "r²SCAN+U+rVV10", "program": "dft", "energy_above_hull_meV_per_atom": 27, "magnetic_order": "antiferromagnetic"}, "notes_on_the_results": {"notes": ["Every transition is moved down by 0.20 eV, which makes the least direct gap 1.82 eV, as in HSE06. The band gap in HSE06 is 1.74 eV, and without phonons nothing is absorbed between the two.", "The transition across r²SCAN+U+rVV10's least direct gap is forbidden or nearly so: its Kane energy 2|p|²/m is under 0.01 eV. The first transition at that point whose mean Kane energy is 1 eV or more lies 2.84 eV higher.", "Direct absorption that is under 1 per μm, but can still matter in a thick piece, begins at the least direct gap of 1.82 eV.", "Some polarisation reaches 1 per μm at 1.82 eV, but from 1.90 to 2.76 eV none does, and only at 3.20 eV do they all. The first polarisation lies at 37° from a and the last at 49° from a, 52° apart. In between, the strongest absorption falls back to 0.00 per μm, at 2.06 eV.", "Up to 9 eV, the mean ε₂, smoothed by 0.1 eV, has peaks of 0.55 at 3.5 eV, 3.1 at 5.9 eV, 3.0 at 6.5 eV and 4.0 at 7.7 eV.", "The mean index rises by 0.0873 from 656 to 486 nm, for an Abbe number of 10.8, which doesn't count, since the crystal absorbs at or near those wavelengths.", "The mean indices, the absorption, its onsets and the efficiency are from n and k averaged over the three principal polarisations, whose permittivities are the eigenvalues of the complex tensor. The electronic permittivity is the mean of those eigenvalues in the static limit, and so needn't be the mean index squared.", "Sunlight (AM1.5G) offers 21.5 mA/cm² above the band gap of 1.74 eV, of which a film 500 nm thick on a mirror, with no reflection at its front, absorbs 4.0 by direct transitions. With only the radiative loss of a perfect absorber with that gap, a film's efficiency would be 5.1%.", "A weaker band lies below the main absorption, and the onset at 1 per μm may be either's.", "The remaining notes are on the crystal's structure and ground state.", "The gap in r²SCAN+U+rVV10 may be too narrow, but a U on Mo or W can also open a gap in a crystal that is really a metal."]}, "run_times": {"this_property": ["HSE06 single point with band energies, 2 runs (18 atoms, 18 k-points, bands at 6 k-points, spin-polarised): 50 s to 1.9 min each on 32 vCPUs (Intel Xeon).", "PBEsol+U single point, 2 runs (18 atoms, 6 k-points, spin-polarised): 11 to 17 s each on 4 vCPUs (Intel Xeon).", "PBEsol+U search for the lowest filling of the orbitals (18 atoms, 6 k-points, spin-polarised, light settings): 3.7 min on 4 vCPUs (Intel Xeon).", "r²SCAN+U+rVV10 single point with independent-particle optics (18 atoms, 90 k-points, 178 bands, k·p interpolation between the k-points, spin-polarised): 2.9 min on 16 vCPUs (Intel Xeon).", "r²SCAN+U+rVV10 single point with independent-particle optics (18 atoms, 90 k-points, 1 k-point for the optics, 44 empty bands, spin-polarised): 2.8 min on 16 vCPUs (Intel Xeon).", "Together these used 3.3 vCPU-hours."]}}